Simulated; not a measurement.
{"step": "MoCl5* + H* → MoCl4* + HCl*", "face": "Mo₃Si(110)", "about": "Part of a network of reactions for the thermal atomic layer deposition of Mo3Si on itself. The slab was cut from the crystal at rev-vdW-DF2's lattice (a = 4.891 Å), and is 6.7 Å thick, with its lowest 44% of atoms held and Si outermost. In rev-vdW-DF2 it had the lowest surface energy of 15 endings of 5 low-index faces that aren't polar, each in its smallest cell, at chemical potentials midway between those of the film's equilibria with its two neighbouring solids. In rev-vdW-DF2's tests of this slab with Cl, CO and an adatom, a finer k-mesh than the energies' moved an energy of adsorption by up to 0.008 eV (0.5%), a wider cell (where the site was the same) by 0.005 eV (0.3%), and more held layers by 0.05 eV (3.1%), where the percentages are of those energies' mean size.", "method": "Plane-wave PAW DFT in our DFT code. rev-vdW-DF2 made the structures and vibrations, from starts that learned potentials proposed, and r²SCAN+rVV10, optB88-vdW and RPBE are single points on those structures. optB88-vdW is close kin to rev-vdW-DF2, so their agreement shows little, and RPBE has no dispersion, so it binds large fragments too weakly. A star marks what is adsorbed. Each fragment is alone in its cell on a clean face, where a film that grows is crowded and rough. Energies are electronic, with no zero-point energy unless they say so. The slab is Mo48Si24, with its lowest 32 atoms held, in a cell of 1.35 nm² by 25 Å, with a dipole correction. Its k-mesh is 2×2 shifted for structures and 3×3 shifted for energies, which are extrapolated from a Gaussian smearing of 0.2 eV. Each energy had a search for lower electronic states. rev-vdW-DF2's also tested for a magnet, and the other methods have spin only where it found one. Reactants and products are each at their lowest found, and apart, from runs that aren't among those timed here. For a metal complex that any cycle doses, a whole silane, H2, O2, O3 and N2O, that is only among the forms in which it lands from the gas.", "search": "The learned potential PET-MAD began 36 scans and 80 guesses with the bonds half made, and refined the lowest.", "known_errors": ["Against 9 binding energies of H, O and small molecules on Ru, Rh and Ir, derived from measurements, the mean absolute error was 0.33 eV (29% of the mean size) in rev-vdW-DF2, 0.49 (43%) in r²SCAN+rVV10, 0.33 (29%) in optB88-vdW and 0.29 (25%) in RPBE. In rev-vdW-DF2, all of them were too strong. RPBE's error is mostly that of NH₃ and two alkanes, which it binds too weakly or not at all. In rev-vdW-DF2, 7 differences between them of over 0.2 eV (0.61 on average) were 25% off, and 100% had the right sign. So rev-vdW-DF2 missed our pass mark (0.2 eV and 25%, with differences under 50% off and 85% right in sign). Trends between faces are barely tested. No measured case had a halogen, a precursor or a large ligand, or was on Mo or a compound.", "In all 26 whole reactions that were checked against tabulated enthalpies (of metal halides, carbonyls and RuO₄), all four methods put the way from the gaseous precursor to the film too far uphill, by a mean 1.6 to 1.9 eV a molecule (47% to 57% of the mean size). Their spread doesn't show this error, and how it's shared among the steps is unknown.", "A random 162 steps were searched again on PET-MAD alone, about three times as hard and from another seed. In rev-vdW-DF2 its top was over 0.1 eV lower (about 14% of a typical barrier) in 24, and that much higher in 11. Only 10 of the lower ones were converged saddles that lead to the products, and those were at most 0.5 eV lower.", "As a test of the program alone, VASP made r²SCAN+rVV10 single points on the same structures for 1099 steps of smaller fragments without spin. Its barriers differed from our DFT code's by a mean 0.004 eV (0.6% of their mean size), and by at most 0.03."], "outcome": "Its barrier is unknown, which doesn't show that the step is slow. The search with the potential found no path from these reactants to these products.", "reaction_energy_eV": {"rev-vdW-DF2": 0.44, "r²SCAN+rVV10": 0.68, "optB88-vdW": 0.38, "RPBE": 0.42, "range": "0.30 eV, 63% of their mean size (0.30 eV without RPBE)", "signs": "agree"}, "run_times": ["a search for a fragment's poses with the learned potential PET-MAD (78 atoms): 893 s on 16 vCPUs (AMD EPYC).", "a search for a step's saddles with the learned potential PET-MAD (79 atoms): 3,369 s on 16 vCPUs (AMD EPYC)."]}